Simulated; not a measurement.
{"formula": "Ti4Nb2Mn", "space_group": "C2/m", "property": "altermagnetism and spin splitting", "method": {"name": "r²SCAN", "program": "dft", "known_error": "Its classing of a given order agreed with a second analysis for all 137 antiferromagnets in our tests, so it is as sure as the calculated order and structure."}, "caution": "The crystal's structure or ground state is in some doubt; see the notes after the results.", "values": {"is_altermagnet": false, "largest_spin_moment_within_a_sphere_μB": 0.42}, "structure": {"cell": {"a": 10.273, "b": 3.074, "c": 7.341, "beta": 98.87}, "sites": [["Ti", "4i", 0.1369, 0, 0.4469], ["Ti", "4i", 0.3037, 0, 0.8654], ["Nb", "4i", 0.4302, 0, 0.2566], ["Mn", "2a", 0, 0, 0]], "relaxed_in": "r²SCAN", "starting_structure": "a calculated one from the Alexandria database"}, "ground_state": {"method": "r²SCAN", "program": "dft", "energy_above_hull_meV_per_atom": 68, "magnetic_order": "antiferromagnetic"}, "notes_on_the_results": {"notes": ["In the calculated order, spins are opposed in half of the Ti1–Ti1 pairs at 2.79 Å and in all at 3.03 Å. An element's sites are numbered as they come in the structure. The real crystal's pattern can be another.", "It isn't an altermagnet, since a translation takes one spin's atoms to the other's, which makes the two spins' bands the same at every k-point. None of the orders that were searched is one.", "The remaining notes are on the crystal's structure and ground state.", "DFT often gives a metal weak moments that the real one lacks, so this one's may not be real.", "In its magnetic order, a distortion strains the crystal by up to 0.5%, which is averaged out in the structure that is given."]}}